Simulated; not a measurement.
{"formula": "PrB3O6", "space_group": "C2/c", "property": "phonon spectrum", "method": {"name": "harmonic phonons by finite displacements in r²SCAN", "program": "Our DFT code for the forces and phonopy 4.13 for the interpolation, with our own scripts for the force constants and sums", "known_error": "In our tests of r²SCAN on insulators without moments, the highest optical frequency at Γ, without any longitudinal shift, was typically 1.3% from the measured one (91 crystals) and the entropy at 298 K 1.2% (62), with nine in ten within about 6 and 4%, but one soft polar mode was 30% too low."}, "notes": ["The force constants are from frozen waves at 6 distinct wavevectors, on a superlattice that is at least 12 Å across.", "The LO–TO splitting is from Born charges and ε∞ found by perturbation theory in our DFT code with r²SCAN.", "The optical frequencies at Γ are without the shift of the longitudinal modes.", "The sums over the modes are given whether or not the crystal survives to each temperature, and leave out anharmonicity and thermal expansion.", "The sums also lack the part of the 4f electrons that are held in the core.", "An instability between the calculated wavevectors could be missed, as could a weak one to a uniform strain.", "The Debye temperature is that of a Debye spectrum with the same mean frequency, and can lie far from the usual one, which rests on the sound waves.", "The dispersion's lines are in the reciprocal axes of the conventional cell, and run from Γ up to the wave that doubles the primitive cell. A point with * is interpolated, which is least sure for the lowest branches, and can make a real mode imaginary. At ζ = 0 the longitudinal modes have their shift for that direction.", "Wavevectors q are in the reciprocal axes of the conventional cell.", "Our tests of these vibrations against measurement had no crystal with a partly filled 4f shell in the core.", "The remaining notes are on the crystal's structure and ground state.", "Pr is calculated as trivalent, with its 4f electrons held in the core, so their moment and levels are left out. Its PAW file is pslibrary's, regenerated with an added f projector that was set by agreement with VASP.", "Pr's filled 4f level can really lie above the anions' bands, and narrow the gap greatly.", "The gap in r²SCAN is usually too narrow, unless a real 4f level lies inside it."], "structure": {"cell": {"a": 9.852, "b": 8.141, "c": 6.421, "beta": 126.71}, "sites": [["Pr", "4e", 0, 0.1981, 0.25], ["B", "4e", 0, 0.7787, 0.25], ["B", "8f", 0.2257, 0.4319, 0.0826], ["O", "8f", 0.1025, 0.3122, 0.9915], ["O", "8f", 0.1058, 0.1128, 0.7135], ["O", "8f", 0.2009, 0.414, 0.4998]], "relaxed_in": "r²SCAN", "starting_structure": "a measured one from the Crystallography Open Database"}, "values": {"has_imaginary_modes": false, "highest_frequency_cm-1": 1566, "optical_frequencies_at_gamma_cm-1": [109, 115, 138, 150, 156, 169, 172, 178, 188, 203, 208, 215, 215, 244, 253, 262, 305, 308, 343, 360, 366, 377, 453, 497, 523, 523, 527, 543, 552, 582, 613, 615, 631, 667, 673, 753, 755, 766, 771, 808, 810, 873, 915, 917, 951, 1039, 1081, 1094, 1094, 1159, 1179, 1200, 1288, 1398, 1415, 1429, 1436], "highest_longitudinal_frequency_at_gamma_cm-1": 1566, "frequencies_at_zone_boundary_cm-1": {"q = (1, 0, 0)": [54, 97, 101, 115, 120, 125, 142, 158, 170, 179, 187, 197, 204, 212, 213, 213, 224, 243, 243, 302, 309, 351, 362, 393, 407, 461, 505, 522, 522, 529, 531, 550, 557, 618, 624, 625, 675, 701, 722, 737, 786, 796, 807, 821, 883, 914, 923, 951, 1075, 1084, 1096, 1131, 1159, 1165, 1182, 1350, 1394, 1400, 1402, 1538], "q = (1/2, 1/2, 0)": [78, 80, 95, 105, 132, 134, 158, 159, 175, 183, 190, 192, 205, 209, 211, 221, 234, 234, 260, 269, 313, 331, 349, 360, 446, 455, 498, 507, 525, 535, 566, 571, 582, 584, 613, 615, 689, 691, 705, 712, 762, 766, 872, 876, 899, 903, 937, 938, 1021, 1077, 1097, 1111, 1179, 1186, 1247, 1267, 1405, 1409, 1440, 1513], "q = (1/2, 1/2, 1/2)": [99, 102, 118, 127, 131, 139, 148, 154, 166, 174, 176, 197, 199, 215, 224, 224, 231, 233, 287, 299, 314, 350, 356, 357, 377, 456, 509, 516, 527, 528, 535, 555, 564, 616, 623, 625, 675, 689, 742, 755, 774, 778, 805, 821, 890, 916, 921, 963, 1061, 1076, 1108, 1108, 1165, 1166, 1208, 1304, 1407, 1410, 1447, 1477], "q = (1, 0, 1/2)": [104, 104, 124, 124, 133, 133, 157, 157, 185, 185, 187, 187, 198, 198, 215, 215, 257, 257, 278, 278, 313, 313, 342, 342, 433, 433, 504, 504, 532, 532, 570, 570, 587, 587, 615, 615, 694, 694, 714, 714, 758, 758, 877, 877, 911, 911, 941, 941, 1047, 1047, 1097, 1097, 1195, 1195, 1243, 1243, 1396, 1396, 1461, 1461], "q = (0, 0, 1/2)": [109, 109, 122, 122, 149, 149, 157, 157, 172, 172, 186, 186, 206, 206, 216, 216, 241, 241, 283, 283, 314, 314, 356, 356, 435, 435, 503, 503, 521, 521, 573, 573, 584, 584, 613, 613, 697, 697, 717, 717, 763, 763, 874, 874, 896, 896, 934, 934, 1033, 1033, 1122, 1122, 1185, 1185, 1271, 1271, 1401, 1401, 1449, 1449]}, "dispersion_cm-1": {"(ζ, 0, 0)": {"ζ = 0": [0, 0, 0, 109, 115, 138, 156, 159, 169, 172, 178, 189, 203, 208, 215, 216, 253, 262, 271, 308, 311, 343, 360, 366, 377, 453, 497, 523, 527, 543, 544, 552, 582, 613, 631, 635, 667, 675, 753, 755, 766, 771, 808, 810, 903, 915, 917, 1003, 1039, 1081, 1095, 1096, 1179, 1200, 1288, 1307, 1398, 1415, 1429, 1436], "ζ = 1/2*": [65, 88, 106, 123, 139, 143, 158, 166, 171, 179, 185, 189, 202, 203, 216, 216, 234, 249, 270, 278, 312, 322, 344, 361, 429, 440, 500, 508, 525, 533, 572, 575, 587, 590, 608, 617, 687, 693, 713, 729, 748, 775, 869, 870, 890, 912, 936, 938, 1022, 1072, 1100, 1122, 1181, 1183, 1236, 1324, 1394, 1396, 1423, 1496], "ζ = 1": [54, 97, 101, 115, 120, 125, 142, 158, 170, 179, 187, 197, 204, 212, 213, 213, 224, 243, 243, 302, 309, 351, 362, 393, 407, 461, 505, 522, 522, 529, 531, 550, 557, 618, 624, 625, 675, 701, 722, 737, 786, 796, 807, 821, 883, 914, 923, 951, 1075, 1084, 1096, 1131, 1159, 1165, 1182, 1350, 1394, 1400, 1402, 1538]}, "(0, ζ, 0)": {"ζ = 0": [0, 0, 0, 109, 115, 138, 150, 156, 169, 174, 178, 188, 208, 215, 215, 244, 253, 253, 262, 305, 314, 348, 360, 366, 379, 453, 497, 523, 523, 527, 543, 552, 586, 613, 615, 631, 667, 673, 754, 755, 766, 776, 810, 831, 873, 915, 917, 951, 1081, 1094, 1095, 1095, 1159, 1179, 1200, 1289, 1398, 1429, 1436, 1566], "ζ = 1/2*": [41, 90, 106, 121, 137, 141, 147, 163, 164, 169, 185, 190, 200, 205, 220, 223, 223, 247, 263, 303, 309, 351, 357, 368, 383, 453, 507, 522, 522, 529, 535, 551, 577, 611, 625, 634, 671, 683, 735, 753, 775, 785, 803, 827, 880, 915, 917, 956, 1075, 1093, 1096, 1108, 1166, 1166, 1189, 1322, 1401, 1412, 1418, 1552], "ζ = 1": [54, 97, 101, 115, 120, 125, 142, 158, 170, 179, 187, 197, 204, 212, 213, 213, 224, 243, 243, 302, 309, 351, 362, 393, 407, 461, 505, 522, 522, 529, 531, 550, 557, 618, 624, 625, 675, 701, 722, 737, 786, 796, 807, 821, 883, 914, 923, 951, 1075, 1084, 1096, 1131, 1159, 1165, 1182, 1350, 1394, 1400, 1402, 1538]}, "(0, 0, ζ)": {"ζ = 0": [0, 0, 0, 109, 115, 138, 150, 156, 169, 172, 178, 203, 208, 215, 215, 224, 253, 262, 265, 308, 313, 343, 360, 366, 377, 453, 498, 523, 527, 531, 543, 552, 582, 613, 619, 631, 667, 686, 753, 755, 766, 771, 808, 810, 874, 915, 917, 995, 1039, 1081, 1095, 1098, 1179, 1200, 1264, 1288, 1415, 1415, 1429, 1436], "ζ = 1/4*": [69, 70, 107, 113, 125, 145, 153, 169, 171, 172, 175, 193, 204, 209, 224, 231, 234, 238, 270, 294, 316, 345, 354, 359, 392, 478, 478, 509, 523, 532, 551, 573, 576, 599, 604, 649, 664, 693, 728, 745, 757, 770, 830, 856, 877, 915, 917, 976, 1036, 1049, 1107, 1120, 1178, 1197, 1264, 1281, 1403, 1408, 1439, 1448], "ζ = 1/2": [109, 109, 122, 122, 149, 149, 157, 157, 172, 172, 186, 186, 206, 206, 216, 216, 241, 241, 283, 283, 314, 314, 356, 356, 435, 435, 503, 503, 521, 521, 573, 573, 584, 584, 613, 613, 697, 697, 717, 717, 763, 763, 874, 874, 896, 896, 934, 934, 1033, 1033, 1122, 1122, 1185, 1185, 1271, 1271, 1401, 1401, 1449, 1449]}}, "density_of_states": {"bin_width_cm-1": 100, "percent_of_modes": [3, 17, 12, 8, 4, 12, 7, 7, 5, 5, 4, 6, 2, 2, 5, 1]}, "mean_frequency_cm-1": 601, "mean_frequency_by_element_cm-1": {"Pr": 144, "B": 880, "O": 538}, "debye_temperature_of_the_mean_frequency_K": 1154, "widest_gap_cm-1": 43, "branch_groups": [{"branches": 42, "range_cm-1": [0, 796], "kinetic_energy_percent": {"O": 67, "B": 19, "Pr": 14}}, {"branches": 6, "range_cm-1": [803, 1003], "kinetic_energy_percent": {"B": 52, "O": 48}}, {"branches": 4, "range_cm-1": [1020, 1133], "kinetic_energy_percent": {"O": 59, "B": 41}}, {"branches": 4, "range_cm-1": [1158, 1350], "kinetic_energy_percent": {"B": 65, "O": 35}}, {"branches": 4, "range_cm-1": [1393, 1566], "kinetic_energy_percent": {"B": 70, "O": 30}}], "zero_point_energy_meV_per_atom": 111.9, "vibrational_free_energy_meV_per_atom": {"50 K": 112, "100 K": 111, "200 K": 105, "298 K": 94, "600 K": 31, "1000 K": -99}, "vibrational_entropy_J_per_K_mol_atoms": {"50 K": 0.7, "100 K": 3.1, "200 K": 8.5, "298 K": 13.4, "600 K": 25.6, "1000 K": 36.7}, "isochoric_heat_capacity_J_per_K_mol_atoms": {"50 K": 1.8, "100 K": 5.4, "200 K": 10.5, "298 K": 14.1, "600 K": 20.3, "1000 K": 22.9}, "isochoric_specific_heat_at_298_K_J_per_g_K": 0.525, "mean_on_site_force_constant_N_per_m": {"Pr": 218, "B": 586, "O": 390}, "rms_displacement_along_one_axis_at_298_K_Å": {"Pr": 0.065, "B": 0.071, "O": 0.087}, "rms_displacement_along_one_axis_at_0_K_Å": {"Pr": 0.031, "B": 0.051, "O": 0.056}, "rms_displacement_by_axis_at_298_K_Å": {"Pr": {"a": 0.066, "b": 0.065, "c": 0.07}, "B": {"a": 0.073, "b": 0.068, "c": 0.08}, "O": {"a": 0.09, "b": 0.083, "c": 0.1}}}, "ground_state": {"method": "r²SCAN", "program": "our DFT code", "energy_above_hull_meV_per_atom": 0, "magnetic_order_without_4f_moments": "none"}, "notes_on_the_results": {"notes": ["The zone's boundary is listed only where a wave doubles the cell. The softest mode there has 51% of its kinetic energy on O and 44% on Pr. O moves furthest."]}, "run_times": {"this_property": ["Our DFT code, r²SCAN single point, 33 runs (20 atoms, 4×4×4 k-mesh): 15 to 23 s each on 4 vCPUs (AMD EPYC), summing to 11 min.", "Our DFT code, r²SCAN single point, 108 runs (40 atoms, 32 k-points): 9 to 20 s each on 16 vCPUs, summing to 26 min.", "Our DFT code, r²SCAN DFPT permittivity and Born charges with their ground state (20 atoms, 48 k-points): 68 s on 16 vCPUs (AMD EPYC).", "phonopy, phonon spectrum and thermal properties from given force constants (20 atoms): 20 s on 4 vCPUs (Intel Xeon).", "phonopy, phonon density of states from given force constants (20 atoms): 8 s on 4 vCPUs (Intel Xeon).", "phonopy, phonon dispersion from given force constants (20 atoms): 2 s on 4 vCPUs (Intel Xeon).", "Together these used 8.1 vCPU-hours."]}}